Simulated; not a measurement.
{"formula": "C16H14CdO7", "space_group": "P-1", "property": "band gap", "method": {"name": "HSE06, without phonons or spin–orbit coupling, but for the values that name the coupling", "program": "dft", "known_error": "In our tests on 150 semiconductors to which it gave 1 to 4 eV, HSE06 missed the measured gap by 0.3 eV on average, and was up to about 1 eV too narrow in ionic ones."}, "notes": ["HSE06's band edges were sought on its k-mesh, at points where the ground state's bands lie at or near their edges, and where its own levels pointed to a narrower gap. So a place that symmetry doesn't fix is usually taken from those bands, and is only rough.", "Coordinates of k are in the reciprocal axes of the conventional cell."], "caution": "The crystal's structure or ground state is in some doubt; see the notes after the results.", "structure": {"cell": {"a": 5.899, "b": 7.785, "c": 15.044, "alpha": 80.28, "beta": 91.68, "gamma": 85.95}, "sites": [["Cd", "2i", 0.2184, 0.0839, 0.0415], ["H", "2i", -0.0205, 0.568, 0.8399], ["H", "2i", -0.0079, 0.6099, 0.6566], ["H", "2i", 0.0176, 0.938, 0.2396], ["H", "2i", 0.1517, 0.5347, 0.2433], ["H", "2i", 0.1698, 0.1207, 0.6176], ["H", "2i", 0.1523, 0.6625, 0.5106], ["H", "2i", 0.2848, 0.4476, 0.032], ["H", "2i", 0.3193, 0.1675, 0.5015], ["H", "2i", 0.2844, 0.7104, 0.3941], ["H", "2i", 0.3189, 0.8438, 0.7427], ["H", "2i", 0.4551, 0.6609, 0.8166], ["H", "2i", 0.408, 0.3633, -0.0431], ["H", "2i", 0.4561, 0.7716, 0.2469], ["H", "2i", 0.4952, 0.2333, 0.3593], ["C", "2i", -0.0367, 0.4431, 0.8168], ["C", "2i", 0.0245, 0.0422, 0.6209], ["C", "2i", 0.0558, 0.0187, 0.4562], ["C", "2i", 0.0794, 0.9912, 0.2971], ["C", "2i", 0.1527, 0.6807, 0.114], ["C", "2i", 0.1488, 0.5363, 0.6465], ["C", "2i", 0.2471, 0.1159, 0.4454], ["C", "2i", 0.2435, 0.5672, 0.5624], ["C", "2i", 0.2574, 0.4129, 0.7153], ["C", "2i", 0.2677, 0.0908, 0.2883], ["C", "2i", 0.2963, 0.863, 0.8807], ["C", "2i", 0.3513, 0.1537, 0.3632], ["C", "2i", 0.4269, 0.8038, 0.8039], ["C", "2i", 0.4435, 0.6396, 0.3844], ["C", "2i", 0.4495, 0.482, 0.5445], ["C", "2i", 0.4627, 0.3252, 0.6991], ["O", "2i", 0.1028, 0.8102, 0.8906], ["O", "2i", 0.0693, 0.8374, 0.0951], ["O", "2i", 0.1782, 0.3676, 0.7988], ["O", "2i", 0.2692, 0.3618, -0.0086], ["O", "2i", 0.3306, 0.6176, 0.0849], ["O", "2i", 0.3611, 0.1177, 0.2049], ["O", "2i", 0.3907, 0.9623, 0.9268]], "relaxed_in": "r²SCAN+rVV10", "starting_structure": "a measured one from the Crystallography Open Database"}, "values": {"band_gap_eV": 3.69, "gap_type": "indirect", "valence_top_at": "zone-boundary point k = (0.5, 0.5, 0.5)", "conduction_bottom_at": "near k = (0.12, 0.03, 0.13)", "least_direct_gap_eV": 3.74, "least_direct_gap_at": "near k = (0.12, 0.03, 0.13)", "band_gap_with_spin_orbit_eV": 3.69}, "ground_state": {"method": "r²SCAN+rVV10", "program": "dft", "energy_above_hull_meV_per_atom": 185, "band_gap_eV": 3.01, "magnetic_order": "none"}, "notes_on_the_results": {"notes": ["Spin–orbit coupling doesn't change the gap in r²SCAN on this structure, and so is taken not to change HSE06's.", "The remaining notes are on the crystal's structure and ground state.", "The crystal's relaxation moved far from the starting structure.", "Its volume ends 7% smaller than in the measured structure from which it began."]}, "run_times": {"this_property": ["HSE06 single point with band energies (76 atoms, 8 k-points, bands at 6 k-points): 33 s on 32 vCPUs (AMD EPYC).", "r²SCAN single point, 2 runs (76 atoms): 12 s (18 k-points) and 28 s (60 k-points) on 16 vCPUs (AMD EPYC).", "r²SCAN single point with band energies, 3 runs (76 atoms, 18 k-points): from 18 s (bands at 15 k-points) to 35 s (bands at 70 k-points) on 16 vCPUs (AMD EPYC), summing to 82 s.", "r²SCAN+SOC single point with band energies (76 atoms, 18 k-points, with a search for the band edges over many further k-points): 33 s on 16 vCPUs (AMD EPYC).", "Together these used 59 vCPU-minutes.", "Of these, the runs added for a study of the band edges with spin–orbit coupling (methods run: r²SCAN, r²SCAN+SOC) used 41 vCPU-minutes.", "A calculation may also rest on runs that weren't added for it."]}}